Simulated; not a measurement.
{"formula": "K2Ac2US6", "space_group": "C2/m", "property": "electric field gradients and quadrupole couplings", "method": {"name": "r²SCAN+rVV10", "program": "dft", "known_error": "In our tests on 74 crystals, none a known magnet or with a U, 83 quadrupole couplings lay typically 10% from the measured ones, but small ones can be far off, and in four salts with nearly degenerate d orbitals Fe's Mössbauer splittings were mostly 1.6 to 3 times too large."}, "notes": ["The gradients are for atoms at rest. Vzz is the tensor's principal value of largest size. A coupling is the size of eQVzz/h, for the isotope's tabulated quadrupole moment Q (Stone, IAEA, INDC(NDS)-0833, 2021). A site's number counts its element's sites in the structure's order.", "Spin–orbit coupling is left out, which can move the gradients at and beside U. In our tests it moved some heavy elements' by next to nothing, and Bi's in Bi₂Se₃ by over half.", "We haven't compared a gradient at Ac with measurement, so the known error doesn't cover it.", "The gradients are those of the magnetic state, whose order, uneven filling of the orbitals or slight distortion can give a site a gradient or an asymmetry that the structure's symmetry forbids. Where it makes a site's atoms differ, the largest is given. An NQR line leaves out the hyperfine field of that order, which would split it.", "The remaining notes are on the crystal's structure and ground state.", "A partly filled 5f shell has several states in r²SCAN, and a calculation can end in one that is up to 0.1 eV per atom above the lowest, with another gap and another ranking of the magnetic orders.", "The ground state's moments on uranium are the spins alone, without the orbital moments that spin–orbit coupling brings. The real moments on uranium, and their order, may be quite different, or they may vanish.", "r²SCAN puts the filled 5f levels of uranium too high and the empty ones too low, so the real gap may be much wider than r²SCAN's.", "r²SCAN+rVV10 can choose the wrong magnetic order, or give one to a crystal that really has none."], "caution": "The crystal's structure or ground state is in some doubt; see the notes after the results.", "structure": {"cell": {"a": 7.508, "b": 12.771, "c": 7.707, "beta": 108.58}, "sites": [["K", "4g", 0, 0.1699, 0], ["Ac", "4h", 0, 0.3347, 0.5], ["U", "2c", 0, 0, 0.5], ["S", "4i", 0.2319, 0, 0.2945], ["S", "8j", 0.2225, 0.1573, 0.7063]], "relaxed_in": "r²SCAN+rVV10", "starting_structure": "a calculated one from the Alexandria database"}, "values": {"sites": {"K": {"Vzz_1e21_V_per_m2": -1.08, "asymmetry": 0.1, "Vzz_axis": "along c", "isotope": "39K", "quadrupole_coupling_size_MHz": 1.57, "highest_NQR_line_MHz": 0.787}, "Ac": {"Vzz_1e21_V_per_m2": 19.5, "asymmetry": 0.16}, "U": {"Vzz_1e21_V_per_m2": null}, "S1": {"Vzz_1e21_V_per_m2": 0.46, "asymmetry": 0.77, "isotope": "33S", "quadrupole_coupling_size_MHz": 0.775, "highest_NQR_line_MHz": 0.424}, "S2": {"Vzz_1e21_V_per_m2": -0.9, "asymmetry": 0.7, "isotope": "33S", "quadrupole_coupling_size_MHz": 1.51, "highest_NQR_line_MHz": 0.813}}}, "ground_state": {"method": "r²SCAN+rVV10", "program": "dft", "energy_above_hull_meV_per_atom": 92, "magnetic_order": "ferromagnetic", "kind_of_order_is_decided_in_this_method": false}, "notes_on_the_results": {"notes": ["In 10²¹ V/m², Vzz comes out as +20.0 (asymmetry 0.09) at U. That isn't given as a value, since the f shell may be partly filled, and this calculation can't be relied on for which of its orbitals are filled.", "The remaining notes are on the crystal's structure and ground state.", "The magnetic order is undecided, since the lowest states are too close to rank with confidence. The spins lie 7.4 Å or more apart and hardly couple, so they would be paramagnetic at all but the lowest temperatures."]}, "run_times": {"this_property": ["r²SCAN+rVV10 single point with electric field gradients (11 atoms, 120 k-points, spin-polarised): 63 s on 16 vCPUs (Intel Xeon)."]}}